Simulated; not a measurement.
{"material": "amorphous Ge₂₈Si₂₃Se₄₉", "nominal_atomic_percent": {"Ge": 28.0, "Se": 49.0, "Si": 23.0}, "how_its_cells_were_made": "A learned potential (a NEP) cooled 6 melts of about 100 atoms (starting temperature 1200 K) at 0.7 K/ps, under 0.3 GPa, and another, PET-MAD, annealed them. VASP, in r²SCAN+rVV10 without spin, then relaxed each glass's atoms and volume at 0 K. The melts were cooled under a load, which was chosen to bring six trial glasses near their measured densities. So fast a quench leaves more disorder than a real glass has, and the composition may really crystallise or unmix.", "cell": "Number 4 of 6. One cell's values scatter about the glass's.", "atoms_in_the_cell": {"Ge": 28, "Se": 49, "Si": 23}, "structure": {"method": "A learned potential's quench, last relaxed in r²SCAN+rVV10 by our DFT code.", "cubic_cell_side_angstrom": 14.199, "positions_angstrom": {"Ge": [[4.7, 10.92, 3.99], [4.62, 11.09, 1.46], [10.18, 0.33, 8.28], [12.62, 1.82, 11.36], [0.09, 9.57, 14.15], [7.13, 11.27, 12.3], [10.37, 2.58, 12.49], [13.75, 5.75, 4.28], [2.95, 0.82, 10.89], [1.72, 5.57, 2.89], [12.19, 3.89, 3.64], [3.75, 2.91, 7.79], [4.42, 12.94, 5.4], [3.39, 12.83, 0.2], [5.09, 1.53, 12.17], [9.1, 4.28, 13.74], [9.42, 13.53, 14.06], [13.08, 11.72, 14.16], [7.61, 1.77, 11.63], [9.67, 8.22, 12.15], [7.25, 13.65, 0.98], [2.34, 12.61, 12.06], [8.35, 5.42, 11.73], [3.58, 8.9, 1.05], [10.65, 11.35, 13.91], [10.66, 1.37, 0.47], [1.69, 10.2, 12.36], [12.64, 10.98, 7.55]], "Se": [[4.8, 2.37, 5.6], [10.78, 7.67, 10.1], [3.68, 6.05, 10.18], [11.83, 2.23, 8.93], [9.76, 1.31, 6.0], [1.27, 13.1, 7.71], [4.36, 0.52, 8.76], [12.99, 7.81, 13.23], [7.43, 3.19, 0.83], [8.36, 10.56, 8.22], [4.81, 7.08, 1.92], [3.77, 8.89, 12.79], [7.31, 4.22, 6.77], [12.86, 13.53, 10.91], [7.93, 0.29, 3.14], [13.97, 6.69, 6.51], [7.4, 7.58, 12.0], [11.12, 8.81, 6.92], [6.66, 13.23, 6.22], [12.47, 4.59, 1.32], [12.61, 12.64, 2.12], [6.77, 4.24, 10.4], [10.27, 9.55, 1.29], [3.07, 9.29, 4.62], [4.6, 3.72, 13.09], [1.33, 8.98, 1.88], [7.84, 1.21, 9.12], [6.25, 7.55, 5.37], [3.1, 5.68, 4.92], [14.13, 10.41, 5.65], [10.86, 4.98, 6.8], [13.71, 0.3, 4.97], [4.65, 1.83, 1.86], [1.97, 13.21, 2.13], [9.22, 5.87, 2.92], [1.68, 2.94, 10.71], [12.6, 7.72, 3.42], [11.05, 12.33, 6.06], [4.61, 10.98, 8.58], [1.64, 5.82, 13.06], [0.12, 1.06, 13.94], [8.58, 10.26, 4.36], [1.19, 8.81, 10.44], [8.36, 13.44, 11.87], [9.59, 10.58, 11.83], [12.04, 4.73, 12.17], [7.01, 11.18, 0.81], [1.28, 2.83, 2.53], [1.31, 2.77, 7.22]], "Si": [[12.75, 0.63, 1.4], [2.45, 7.31, 11.56], [10.91, 7.8, 14.18], [0.03, 13.29, 12.71], [9.7, 10.58, 6.32], [13.01, 8.49, 5.5], [5.08, 0.38, 0.14], [9.0, 2.07, 2.11], [6.44, 11.15, 7.12], [1.38, 0.76, 6.26], [6.49, 9.82, 5.18], [3.56, 12.82, 7.64], [3.34, 0.8, 4.98], [10.43, 4.05, 8.82], [8.14, 3.45, 8.73], [9.78, 3.75, 3.62], [10.45, 5.67, 0.99], [4.31, 7.42, 4.18], [13.49, 1.89, 3.31], [10.55, 5.49, 10.66], [9.32, 3.52, 5.89], [2.76, 1.02, 2.79], [2.96, 4.46, 11.74]]}}, "density": {"method": "The volume that VASP's r²SCAN+rVV10 gave after the learned potential's quench.", "known_error": "It was about 4% under the measured density in 32 chalcogenide glasses and films.", "g_per_cm3": 3.8}, "thermal_conductivity": {"method": "Calculated by the harmonic theory of Allen and Feldman, in r²SCAN+rVV10 without spin, by our plane-wave PAW DFT code. That relaxed the cell's atoms again at its volume, to 0.003 eV/Å, and found its force constants by perturbation theory, at 300 eV and Γ. They were interpolated to 4×4×4 wavevectors, with the long-ranged forces of the Born charges. A mode's diffusivity sums its couplings to the others by the heat flux, and we gave that sum's delta function a Gaussian's standard deviation of 0.5 meV, which is four spacings of the lower half of the modes. The modes have Bose–Einstein statistics, and the structure is frozen at every temperature. Anharmonicity, the long free paths of sound waves, any electrons' heat and a film's interfaces are left out.", "known_error": "It usually reads low, and it failed its check on changes. For about 35 chalcogenide glasses and films at room temperature, it gave a median of about 0.75 of the measured value, and 0.6 to 1.15 for eight in ten. Most bulk selenides read about 0.7, as did Ge₂Sb₂Te₅, the best-measured film, while one laboratory's films and two Te-rich glasses mostly read high. It followed the changes among bulk Ge–Ga–Se glasses, but among like tellurides it did worse than assuming none. Other temperatures are unchecked, and many such glasses soften or crystallise below 600 K.", "at_300_k_w_per_m_k": 0.161, "along_x_y_and_z_at_300_k_w_per_m_k": [0.157, 0.191, 0.134], "by_temperature_w_per_m_k": {"100 K": 0.139, "150 K": 0.151, "200 K": 0.156, "250 K": 0.159, "300 K": 0.161, "400 K": 0.162, "500 K": 0.163, "600 K": 0.164}}, "dielectric_response": {"method": "Perturbation theory in r²SCAN+rVV10 by our DFT code, on one shifted k-point, with the ions' part from the harmonic modes at Γ. One soft mode can dominate that part in a cell.", "known_error": "These weren't checked against measurements, and defect levels in a quenched cell's gap can inflate them. In 99 chalcogenide cells the electronic constant was a median 6% above that of a method in VASP, and the static one 9%. In this cell, the program warned that the k-points may be too few for this response.", "electronic_dielectric_constant": 8.17, "static_dielectric_constant": 13.6, "mean_born_charges_e": {"Ge": 1.2, "Se": -1.46, "Si": 1.65}}, "run_times": ["r²SCAN+rVV10 relaxation, perturbation theory with a field and Allen–Feldman sums in our DFT code (100 atoms): 984 s on 16 vCPUs (AMD EPYC)."]}